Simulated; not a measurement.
{"formula": "MgSb2O6", "space_group": "P4_2/mnm", "property": "Seebeck coefficient against doping and temperature", "of": {"carriers": "electrons"}, "method": {"name": "Boltzmann equation at a constant relaxation time, on HSE06's bands with spin–orbit coupling, as our own script fitted them to its levels and r²SCAN's", "program": "The DFT code and BoltzTraP2 26.3.1", "known_error": "In our only tests with gaps over 1 eV in r²SCAN, on three oxides and TiCoSb, whose gaps reach 2.2 eV, it fell short of all 14 measured coefficients, typically by a third. Our checks add no k-points between the lines that a note describes, so a value can occasionally be off by several times what they show, above all where many bands cross near an edge, as in a supercell."}, "notes": ["Each mass is that of one parabolic band with as many electrons and the same conductivity or Seebeck coefficient.", "The values without an axis are for grains of all orientations side by side.", "While one sign of carrier conducts, the coefficient depends on how the relaxation time changes with energy, and not on its length. The second set of values has scattering in proportion to the density of states, which in doped crystals missed measurements by more, nearly always falling short, and sometimes had the wrong sign.", "The highest power factor is sought among the dopings of 10¹⁷ to 10²¹ per cm³ that give the coefficient the carriers' own sign, and leave the Fermi level within 0.5 eV of the gap.", "Doping only moves the Fermi level in the static crystal's bands, which is crude at 10²¹ per cm³. Phonon drag and polarons are left out, and whether the crystal can be so doped or so heated isn't calculated.", "The remaining notes are on the crystal's structure and ground state.", "The gap in r²SCAN is typically 20 to 30% too narrow, by our tests."], "structure": {"cell": {"a": 4.668, "c": 9.264}, "sites": [["Mg", "2a", 0, 0, 0], ["Sb", "4e", 0, 0, 0.3323], ["O", "4f", 0.3101, 0.3101, 0], ["O", "8j", 0.3016, 0.3016, 0.328]], "relaxed_in": "r²SCAN", "starting_structure": "a measured one from the Crystallography Open Database"}, "values": {"net_doping_per_cm3": [1e+18, 1e+19, 1e+20, 1e+21], "seebeck_coefficient_microvolt_per_K": {"300 K": [-343, -160, -45, null], "600 K": [-433, -241, -86, null], "900 K": [-487, -292, -121, null]}, "seebeck_coefficient_with_scattering_by_density_of_states_microvolt_per_K": {"300 K": [-299, null, -26, null], "600 K": [-385, -195, -53, null], "900 K": [-436, -242, -79, null]}, "seebeck_coefficient_by_axis_microvolt_per_K": {"a": {"300 K": [-343, -160, -45, null], "600 K": [-433, -241, -86, null], "900 K": [-487, -292, -121, null]}, "c": {"300 K": [-343, -160, -45, null], "600 K": [-433, -240, -85, null], "900 K": [-487, -292, -120, null]}}, "conductivity_over_relaxation_time_1e18_per_ohm_m_s": {"300 K": [0.089, 0.88, 8.1, null], "600 K": [0.086, 0.85, 8.0, null], "900 K": [0.083, 0.83, 7.8, null]}, "conductivity_over_relaxation_time_by_axis_1e18_per_ohm_m_s": {"a": {"300 K": [0.085, 0.84, 7.7, null], "600 K": [0.082, 0.81, 7.6, null], "900 K": [0.079, 0.79, 7.4, null]}, "c": {"300 K": [0.098, 0.96, 8.8, null], "600 K": [0.094, 0.93, 8.7, null], "900 K": [0.091, 0.9, 8.5, null]}}, "fermi_level_above_the_conduction_band_bottom_eV": {"300 K": [-0.04, 0.04, 0.24, null], "600 K": [-0.13, 0.0, 0.23, null], "900 K": [-0.25, -0.06, 0.21, null]}, "conductivity_mass_in_electron_masses": {"300 K": [0.32, 0.32, 0.35, null], "600 K": [0.33, 0.33, 0.35, null], "900 K": [0.34, 0.34, 0.36, null]}, "seebeck_mass_in_electron_masses": {"300 K": [0.31, 0.31, 0.32, null], "600 K": [0.31, 0.31, 0.32, null], "900 K": [0.32, 0.32, 0.33, null]}, "highest_power_factor_over_relaxation_time_1e10_W_per_m_K2_s": {"300 K": null, "600 K": 6.4, "900 K": 11}, "doping_at_that_power_factor_per_cm3": {"300 K": null, "600 K": 4e+19, "900 K": 8e+19}, "seebeck_coefficient_at_that_power_factor_microvolt_per_K": {"300 K": null, "600 K": -133, "900 K": -135}, "gap_of_these_bands_eV": 3.21}, "ground_state": {"method": "r²SCAN", "program": "dft", "energy_above_hull_meV_per_atom": 0, "magnetic_order": "none"}, "notes_on_the_results": {"notes": ["The bands are r²SCAN's, corrected by a fit to HSE06's own levels at 36 k-points. Near the edges the fit misses a point that is left out of it by about 2 meV, on average.", "The bands have a gap of 3.21 eV, against a gap of 2.12 eV in r²SCAN with spin–orbit coupling.", "Within 0.3 eV of their bottom, the conduction bands have minima at Γ (one valley).", "The sums count the calculated bands' states within 1.2 eV of the band edges, with BoltzTraP2's limit on the Fermi function's argument (fd._FD_XMAX) set to 60. For the second set, our script finds the mean squared velocity at each energy in bins of 0.005 meV, on up to eight randomly shifted k-meshes.", "BoltzTraP2 interpolated the bands from 199 k-points that symmetry leaves distinct, and misses further points near the edges by about 1 meV. The crystal's lattice planes lie up to 9.3 Å apart, so each k-point near a band edge was put on a line of 12 across the zone, at right angles to those planes. As a check, the sums were repeated with lines of half as many, and with a Fourier series that is smoother from one line to the next, each time with other random shifts. That changes the given tables of Seebeck coefficients and conductivities by 5% or less, with a coefficient's size taken as at least 86 μV/K and at most 500. Any that it changes by over 5%, or doesn't give, is null, as is an axis's coefficient wherever its conductivity is. So is any mass or power factor that rests on one, or itself changes by over 10%, or whose best doping isn't settled.", "A Seebeck coefficient is also null where the Fermi level would lie over 0.5 eV beyond the gap, which wasn't calculated."]}, "run_times": {"this_property": ["r²SCAN+SOC single point with band energies, 7 runs (18 atoms, 75 k-points): from 9 s (bands at 6 k-points) to 20 s (bands at 62 k-points) on 16 vCPUs, summing to 1.8 min.", "Gaussian-process model of a hybrid's correction to the bands, 3 runs: 1 s each on 4 vCPUs (AMD EPYC), summing to 3 s.", "HSE06+SOC single point with band energies, 2 runs (18 atoms, 18 k-points, light settings): 86 s (bands at 12 k-points) and 2.2 min (bands at 18 k-points) on 16 vCPUs (AMD EPYC).", "BoltzTraP2, band interpolation and Boltzmann transport, 3 runs (18 atoms, 11 bands): from 16 s (136 irreducible k-points) to 19 s (199 irreducible k-points) on 4 vCPUs (AMD EPYC), summing to 51 s.", "BoltzTraP2, band interpolation and search for valleys (18 atoms, 11 bands, 80 irreducible k-points): 2 s on 4 vCPUs (AMD EPYC).", "Together these used 91 vCPU-minutes."]}}